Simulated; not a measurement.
{"formula": "C14H40N6O16", "space_group": "P-1", "property": "relaxed structure and formation energy", "method": {"name": "r²SCAN+rVV10", "program": "dft", "known_error": "On molecular and organic crystals with hydrogen in our tests, none with a Hubbard U, it put 14 formation energies 0.1 eV per atom below their measured enthalpies, and made volumes 5% too small, on average. Its competing phases and elements may have used any of our builds. Put on one zero, their energies agreed within 0.13 meV per atom in nine of ten, but about one magnetic run in fifty ended in another state."}, "notes": ["The hull is built from a list of measured and predicted phases of these elements, in the same method. Most of those were relaxed by a learned potential and then loosely by DFT, which in a few left the potential's cell as it was.", "The formation energy leaves out zero-point energy, which matters with so much hydrogen, and in our tests those of compounds rich in N–H bonds lay 0.06 to 0.19 eV per atom below their measured enthalpies.", "The cohesive energy is relative to free atoms, and not to free molecules.", "An organic compound can lie far above the hull and still keep, since its bonds change only over high barriers.", "The groups are judged by their atoms' distances, and leave out bonds to metals.", "A label such as C1 counts that element's sites, in the structure's order.", "The formation energy is relative to graphite, H₂ molecules, O₂ molecules and N₂ molecules.", "Our list of phases has no other structure of this formula, so none was compared.", "In a crystal of molecules, the gap in r²SCAN+rVV10 was typically 35 to 45% narrower than by G₀W₀ in our tests."], "values": {"formation_energy_eV_per_atom": -0.651, "energy_above_hull_meV_per_atom": 101, "cohesive_energy_eV_per_atom": 4.28, "band_gap_eV": 3.87, "gap_is_direct": false, "least_direct_gap_eV": 3.88, "density_g_per_cm3": 1.5, "volume_Å3_per_atom": 7.99, "magnetic_order": "none", "covalent_groups_of_non_metals_per_formula_unit": {"C2O4": 3, "C4H16N3": 2, "H2O": 4}, "dimensions_of_bonding": 0, "is_polar": false, "nearest_neighbours_Å": {"H–O": 0.97, "H–N": 1.03, "C–H": 1.09, "C–O": 1.24}, "neighbours": {"C1, C5 and C6": "2 O at 1.24 to 1.27 Å (125 to 126° apart) and 1 C at 1.56 Å", "C2, C3, C4 and C7": "2 H at 1.09 Å (108 to 109° apart), 1 N at 1.48 to 1.49 Å and 1 C at 1.51 Å (N–C–C 109 to 112°)", "H1, H6, H7 and H14": "1 N at 1.03 to 1.04 Å, facing 1 O at 1.75 to 1.90 Å (N–H···O 155 to 166°)", "H2, H4, H8, H9, H11, H12, H15 and H19": "1 C at 1.09 Å", "H3 and H5": "1 O at 0.97 Å, facing 1 O at 1.88 to 1.92 Å (O–H···O 154 to 164°)", "H10, H13, H16 and H17": "1 N at 1.04 to 1.05 Å, facing 1 O at 1.69 to 1.74 Å (N–H···O 160 to 172°)", "H18 and H20": "1 O at 0.98 to 0.99 Å, facing 1 O at 1.68 to 1.69 Å (O–H···O 170 to 176°)", "O1, O2, O3, O5, O6 and O7": "1 C at 1.24 to 1.27 Å", "O4 and O8": "2 H at 0.97 to 0.99 Å (101 to 105° apart)", "N1 and N3": "3 H at 1.03 to 1.05 Å and 1 C at 1.48 to 1.49 Å", "N2": "2 H at 1.05 Å (107° apart) and 2 C at 1.48 Å (C–N–C 112°)"}, "lowest_mixture_of_other_formulas": [{"formula": "(NH4)2CO3·H2O", "space_group": "Pnma", "share_of_atoms": 0.559, "formation_energy_eV_per_atom": -0.855, "structure_is_from": "OQMD"}, {"formula": "H2O", "space_group": "R-3", "share_of_atoms": 0.197, "formation_energy_eV_per_atom": -1.067, "structure_is_from": "the Materials Project"}, {"formula": "C", "share_of_atoms": 0.151}, {"formula": "NH3·H2O", "space_group": "Pbca", "share_of_atoms": 0.092, "formation_energy_eV_per_atom": -0.675}], "energy_above_that_mixture_meV_per_atom": 101}, "structure": {"cell": {"a": 8.476, "b": 9.018, "c": 9.241, "alpha": 65.24, "beta": 71.39, "gamma": 84.38}, "sites": [["C", "2i", 0.0531, 0.4287, 0.4853], ["C", "2i", 0.1792, 0.2155, 0.1085], ["C", "2i", 0.2239, 0.0186, 0.3702], ["C", "2i", 0.2432, 0.2695, 0.9207], ["C", "2i", 0.2571, 0.8079, 0.0537], ["C", "2i", 0.2984, 0.7212, 0.9321], ["C", "2i", 0.34, 0.8972, 0.4489], ["H", "2i", 0.0143, 0.3694, 0.9061], ["H", "2i", 0.0547, 0.1576, 0.1611], ["H", "2i", 0.0814, 0.0643, 0.7938], ["H", "2i", 0.104, 0.9587, 0.4017], ["H", "2i", 0.1994, 0.1759, 0.6303], ["H", "2i", 0.1606, 0.4218, 0.7188], ["H", "2i", 0.1658, 0.5074, 0.8507], ["H", "2i", 0.1741, 0.3181, 0.1435], ["H", "2i", 0.2017, 0.1152, 0.4152], ["H", "2i", 0.2121, 0.6921, 0.4861], ["H", "2i", 0.2354, 0.1684, 0.8874], ["H", "2i", 0.3014, 0.8695, 0.5823], ["H", "2i", 0.3208, 0.0063, 0.1374], ["H", "2i", 0.3723, 0.7577, 0.3081], ["H", "2i", 0.3715, 0.3169, 0.8705], ["H", "2i", 0.4069, 0.1582, 0.1534], ["H", "2i", 0.4075, 0.6585, 0.4998], ["H", "2i", 0.3837, 0.4266, 0.4031], ["H", "2i", 0.4689, 0.9457, 0.393], ["H", "2i", 0.4755, 0.6191, 0.7266], ["O", "2i", 0.0016, 0.3495, 0.4256], ["O", "2i", 0.1079, 0.8296, 0.116], ["O", "2i", 0.1803, 0.646, 0.9342], ["O", "2i", 0.1856, 0.062, 0.711], ["O", "2i", 0.1853, 0.4044, 0.5267], ["O", "2i", 0.3809, 0.8492, 0.0795], ["O", "2i", 0.4467, 0.7315, 0.8404], ["O", "2i", 0.4959, 0.5594, 0.6537], ["N", "2i", 0.14, 0.4016, 0.8422], ["N", "2i", 0.2935, 0.0965, 0.1852], ["N", "2i", 0.3342, 0.7411, 0.4318]], "relaxed_in": "r²SCAN+rVV10", "before_relaxation": {"source": "a measured one from the Crystallography Open Database", "space_group": "P-1", "cell": {"a": 8.555, "b": 9.249, "c": 9.343, "alpha": 66.01, "beta": 72.02, "gamma": 86.62}, "sites": [["C", "2i", 0.0559, 0.4351, 0.4847], ["C", "2i", 0.1876, 0.2217, 0.0991], ["C", "2i", 0.2261, 0.0277, 0.3569], ["C", "2i", 0.2501, 0.2803, 0.9155], ["C", "2i", 0.256, 0.8066, 0.0506], ["C", "2i", 0.295, 0.7201, 0.9336], ["C", "2i", 0.3359, 0.9118, 0.4366], ["H", "2i", 0.035, 0.369, 0.896], ["H", "2i", 0.079, 0.169, 0.143], ["H", "2i", 0.093, 0.059, 0.791], ["H", "2i", 0.119, 0.973, 0.384], ["H", "2i", 0.167, 0.161, 0.641], ["H", "2i", 0.167, 0.424, 0.734], ["H", "2i", 0.169, 0.495, 0.853], ["H", "2i", 0.184, 0.305, 0.134], ["H", "2i", 0.211, 0.109, 0.392], ["H", "2i", 0.216, 0.716, 0.473], ["H", "2i", 0.246, 0.196, 0.886], ["H", "2i", 0.3, 0.884, 0.555], ["H", "2i", 0.305, 0.025, 0.137], ["H", "2i", 0.358, 0.774, 0.314], ["H", "2i", 0.359, 0.333, 0.874], ["H", "2i", 0.391, 0.148, 0.146], ["H", "2i", 0.393, 0.691, 0.477], ["H", "2i", 0.404, 0.418, 0.406], ["H", "2i", 0.45, 0.955, 0.384], ["H", "2i", 0.483, 0.624, 0.709], ["O", "2i", 0.009, 0.3507, 0.4287], ["O", "2i", 0.1121, 0.8291, 0.1069], ["O", "2i", 0.1776, 0.6462, 0.9348], ["O", "2i", 0.1824, 0.0719, 0.7011], ["O", "2i", 0.1876, 0.4255, 0.5201], ["O", "2i", 0.3758, 0.8502, 0.0778], ["O", "2i", 0.4412, 0.7314, 0.8455], ["O", "2i", 0.4935, 0.5848, 0.636], ["N", "2i", 0.1458, 0.4035, 0.8417], ["N", "2i", 0.2943, 0.1021, 0.1748], ["N", "2i", 0.3258, 0.758, 0.4236]]}}, "measured": ["Measured at an unlisted temperature: a = 8.555 Å, b = 9.249 Å, c = 9.343 Å, α = 66.01°, β = 72.02° and γ = 86.62° (Barnes and Weakley, Acta Crystallographica C, 1998; COD 2007372). The relaxed volume is 5.2% smaller. In the measured cell, the relaxed fractional coordinates put every atom but H within 0.23 Å of its measured place, and every H within 0.34 Å. A measured place of H is often rough, above all where it was found with X-rays, which hardly see H and put it too near the atom that it is bonded to."], "notes_on_the_results": {"notes": ["DFT reaches this structure both by itself and after a learned potential has taken the relaxation's first steps. No distortion of lower symmetry was looked for, except any that an order of spins or orbitals brings, so the crystal may be unstable against one.", "Its volume ends 5% smaller than in the measured structure from which it began. The calculation leaves out thermal and zero-point expansion.", "The strongest bonds, judged by their lengths, form separate C₄H₁₆N₃, C₂O₄ and H₂O groups, and the shortest contact between those is H–O at 1.68 Å. Between atoms other than H it is O–O at 2.65 Å.", "No moments survive from a start with parallel spins.", "The band gap is indirect, from the zone-boundary point k = (0, 0, 0.5) to Γ. The least direct gap lies at the zone-boundary point k = (0, 0, 0.5). Here k is in the reciprocal axes of the conventional cell."]}, "run_times": {"relaxation_and_ground_state": ["The learned potential PET-MAD, first guess at the structure, which DFT may not use (76 atoms): 45 s on 4 vCPUs (AMD EPYC).", "r²SCAN+rVV10 single point, 2 runs (76 atoms, 18 k-points, spin-polarised): 21 to 24 s each on 16 vCPUs (Intel Xeon).", "r²SCAN+rVV10 relaxation, 4 runs (76 atoms): from 10 s (12 k-points, 3 steps) to 43 s (18 k-points, 12 steps) on 16 vCPUs, summing to 95 s.", "r²SCAN+rVV10 single point with band energies, 2 runs (76 atoms, 18 k-points): 22 s (bands at 15 k-points) and 37 s (bands at 96 k-points) on 16 vCPUs (Intel Xeon).", "Together these used 56 vCPU-minutes."]}}